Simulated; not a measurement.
{"formula": "CaPd6Sn6", "space_group": "Immm", "property": "orbital make-up of the electronic states", "method": {"name": "r²SCAN, with Löwdin's projections of the states", "program": "our DFT code", "known_error": "In our tests on 61 crystals, our DFT code and VASP agreed within 0.05 eV on a centre and 1 point on a share nine times in ten, but another choice of orbitals often changes a share by 10 to 60% of itself, and typically moves a centre by 0.1 eV, or by 0.3 for an early metal's d and 0.7 for a metal's p."}, "notes": ["Our DFT code projects the states on free atoms' orbitals, made orthogonal by Löwdin's method, and our own script averages over energy, so counts and shares are approximate.", "A shell's centre is the mean energy of the middle 80% of its filled states, over all its element's atoms, and its marks are the means around their 10% and 90% points. Its count includes its share of the bonds, so a formally empty shell has one too.", "Energies are from the Fermi level, and states are counted down to −12 eV, or −17 for Sn 5s and Sn 5p. A shell may have gaps between its marks, so its centre is a mean and needn't be a level. Weight in a distant band can pull a mark far out, and the centre too.", "Densities of states are of both spins, and are converged to about 5%, except beside narrow peaks and in dips. Those at the Fermi level are averaged over about 0.1 eV, so beside a steep edge they take in its tail.", "The rest of the states lies in shells that aren't named, such as most elements' outer s, or in no orbital, as between the atoms. Most metals' empty p shells aren't projected on, so their neighbours' counts and shares take in part of that weight.", "The empty d shell of Ca is projected on for the shares, and not for the counts.", "The d shell of Ca is wide enough to take in part of the neighbours' states, so its weight at the Fermi level can be too high.", "These states are calculated without spin–orbit coupling, which would split Sn 5p."], "structure": {"cell": {"a": 5.739, "b": 8.879, "c": 9.903}, "sites": [["Ca", "2a", 0, 0, 0], ["Pd", "4h", 0, 0.2477, 0.5], ["Pd", "8k", 0.25, 0.25, 0.25], ["Sn", "4g", 0, 0.3403, 0], ["Sn", "4i", 0, 0, 0.3347], ["Sn", "4j", 0.5, 0, 0.1678]], "relaxed_in": "r²SCAN", "starting_structure": "a calculated one from the Alexandria database"}, "values": {"filled_shells": {"Pd 4d": {"electrons_per_atom": 9.4, "centre_eV": -3.31, "lower_mark_eV": -5.0, "upper_mark_eV": -1.7}, "Sn 5s": {"electrons_per_atom": 1.5, "centre_eV": -7.58, "lower_mark_eV": -10.0, "upper_mark_eV": -2.2}, "Sn 5p": {"electrons_per_atom": 2.7, "centre_eV": -3.37, "lower_mark_eV": -6.9, "upper_mark_eV": -0.6}}, "states_at_the_fermi_level_per_eV_per_atom": 0.43, "mean_states_per_eV_per_atom_in_ranges_from_the_fermi_level": {"−1.5 to 0 eV": 0.47, "−0.3 to 0 eV": 0.5, "0 to 0.3 eV": 0.28, "0 to 1.5 eV": 0.33}, "shares_at_the_fermi_level_percent": {"Sn 5p": 45, "Pd 4d": 32, "Ca 3d": 10, "Sn 5s": 9, "the rest": 5}, "states_at_the_fermi_level_per_eV_per_atom_of_its_element": {"Ca 3d": 0.55, "Pd 4d": 0.3, "Sn 5s": 0.084, "Sn 5p": 0.42}}, "ground_state": {"method": "r²SCAN", "program": "our DFT code", "energy_above_hull_meV_per_atom": 41, "magnetic_order": "none"}, "notes_on_the_results": {"notes": ["Within 1.5 eV of the Fermi level the density of states, per eV and atom and averaged over about 0.1 eV, is highest (0.60) at −0.60 eV. Within 1.5 eV of the Fermi level it is lowest (0.24) at +0.20 eV."]}, "run_times": {"this_property": ["Our DFT code, r²SCAN single point with density of states, 2 runs (13 atoms, 7×7×7 k-mesh, 13×13×13 k-mesh for the density of states): 72 to 94 s each on 16 vCPUs.", "Of these, the runs added for the analysis of the shells (methods run: r²SCAN) used 25 vCPU-minutes.", "Of these, the runs added for the analysis of the Fermi level (methods run: r²SCAN) used 19 vCPU-minutes.", "A calculation may also rest on runs that weren't added for it."]}}